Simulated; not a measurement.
{"formula": "BaAlSi2", "space_group": "Pnma", "property": "plasma frequency and Fermi velocity", "method": {"name": "r²SCAN", "program": "The DFT code and BoltzTraP2 26.3.1", "known_error": "In our tests on 28 metals, its plasma frequencies missed the measured ones by 13% in the median and were mostly too high, most of all in the magnets Fe and FeSn, at 1.7 and 2.6 times the measured."}, "notes": ["BoltzTraP2 interpolated the bands from 12925 irreducible k-points. The sums over the Fermi surface are at 300 K, without spin–orbit coupling. The plasma frequency is Drude's, unscreened. All electrons are taken to have one mean free path λ, which isn't calculated. Correlations that make electrons heavier are left out."], "caution": "Some of these results are doubtful; see the notes after them.", "values": {"plasma_frequency_eV": 1.25, "rms_fermi_velocity_1e5_m_per_s": 2.81, "resistivity_times_mean_free_path_1e-16_ohm_m2": 98.6, "lowest_plasma_frequency_eV": 0.9, "highest_plasma_frequency_eV": 1.75, "resistivity_times_mean_free_path_along_best_axis_1e-16_ohm_m2": 57.3, "resistivity_times_mean_free_path_along_worst_axis_1e-16_ohm_m2": 157}, "structure": {"cell": {"a": 15.386, "b": 4.164, "c": 11.935}, "sites": [["Ba", "4c", 0.0785, 0.25, 0.2474], ["Ba", "4c", 0.2913, 0.25, 0.0316], ["Al", "4c", 0.0482, 0.25, 0.933], ["Al", "4c", 0.3375, 0.25, 0.3206], ["Si", "4c", 0.0353, 0.25, 0.529], ["Si", "4c", 0.0905, 0.25, 0.7199], ["Si", "4c", 0.2444, 0.25, 0.7564], ["Si", "4c", 0.3871, 0.25, 0.5177]], "relaxed_in": "r²SCAN", "starting_structure": "a calculated one from the Alexandria database"}, "ground_state": {"method": "r²SCAN", "program": "dft", "energy_above_hull_meV_per_atom": 59, "magnetic_order": "none"}, "notes_on_the_results": {"notes": ["The plasma frequency is 1.75 eV along b, 0.92 along c and 0.90 along a, with a root mean square of 1.25. On their own k-mesh, these sums have 0.18 states per eV and atom at the Fermi level.", "The resistivity times λ is 57.3 × 10⁻¹⁶ Ω m² along b, 151 along c and 157 along a, with a harmonic mean of 98.6.", "In this method it has few carriers, whose number rests on a slight overlap of the bands, so these figures are only rough.", "The remaining notes are on the crystal's structure and ground state.", "The ground state's bands, in r²SCAN, touch or overlap only slightly, and that functional can close a real gap."]}, "run_times": {"this_property": ["r²SCAN single point with band energies, 36 runs (32 atoms, 72 k-points): from 10 s (bands at 28 k-points) to 3.3 min (bands at 905 k-points) on 16 vCPUs, summing to 70 min.", "BoltzTraP2, band interpolation and Boltzmann transport, 6 runs (32 atoms): from 3 s (13 bands, 28 irreducible k-points) to 52 s (14 bands, 2,344 irreducible k-points) on 4 vCPUs (AMD EPYC), summing to 78 s.", "BoltzTraP2, band interpolation and Boltzmann transport, 2 runs (32 atoms, 14 bands): 2.3 min (6,336 irreducible k-points) and 18 min (12,925 irreducible k-points) on 32 vCPUs (AMD EPYC).", "Together these used 30 vCPU-hours."]}}